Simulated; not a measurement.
{"formula": "InSn4S5", "space_group": "I4/m", "property": "plasma frequency and Fermi velocity", "method": {"name": "r²SCAN", "program": "The DFT code and BoltzTraP2 26.3.1", "known_error": "In our tests on 28 metals, its plasma frequencies missed the measured ones by 13% in the median and were mostly too high, most of all in the magnets Fe and FeSn, at 1.7 and 2.6 times the measured."}, "notes": ["BoltzTraP2 interpolated the bands from 352 irreducible k-points. The sums over the Fermi surface are at 300 K, without spin–orbit coupling. The plasma frequency is Drude's, unscreened. All electrons are taken to have one mean free path λ, which isn't calculated. Correlations that make electrons heavier are left out."], "structure": {"cell": {"a": 9.155, "c": 5.769}, "sites": [["In", "2a", 0, 0, 0], ["Sn", "8h", 0.2014, 0.3969, 0], ["S", "2b", 0, 0, 0.5], ["S", "8h", 0.1041, 0.7087, 0]], "relaxed_in": "r²SCAN", "starting_structure": "a calculated one from the Alexandria database"}, "values": {"plasma_frequency_eV": 2.47, "rms_fermi_velocity_1e5_m_per_s": 5.96, "resistivity_times_mean_free_path_1e-16_ohm_m2": 49.3, "lowest_plasma_frequency_eV": 2.37, "highest_plasma_frequency_eV": 2.65, "resistivity_times_mean_free_path_along_best_axis_1e-16_ohm_m2": 40.9, "resistivity_times_mean_free_path_along_worst_axis_1e-16_ohm_m2": 54.9}, "ground_state": {"method": "r²SCAN", "program": "dft", "energy_above_hull_meV_per_atom": 128, "magnetic_order": "none"}, "notes_on_the_results": {"notes": ["The plasma frequency is 2.37 eV in the ab plane and 2.65 along c, with a root mean square of 2.47. On their own k-mesh, these sums have 0.16 states per eV and atom at the Fermi level.", "The resistivity times λ is 54.9 × 10⁻¹⁶ Ω m² in the ab plane and 40.9 along c, with a harmonic mean of 49.3."]}, "run_times": {"this_property": ["r²SCAN single point with band energies (10 atoms, 180 k-points, bands at 50 k-points): 14 s on 4 vCPUs (Intel Xeon).", "r²SCAN single point with band energies, 4 runs (10 atoms, 180 k-points): from 5 s (bands at 125 k-points) to 17 s (bands at 320 k-points) on 16 vCPUs (AMD EPYC), summing to 38 s.", "BoltzTraP2, band interpolation and Boltzmann transport, 3 runs (10 atoms, 2 bands): from 2 s (50 irreducible k-points) to 3 s (352 irreducible k-points) on 4 vCPUs (Intel Xeon), summing to 7 s.", "Together these used 12 vCPU-minutes."]}}